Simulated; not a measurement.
{"formula": "Sc3CNS", "space_group": "P-3m1", "property": "orbital make-up of the electronic states", "method": {"name": "r²SCAN, with Löwdin's projections of the states", "program": "our DFT code", "known_error": "In our tests on 61 crystals, our DFT code and VASP agreed within 0.05 eV on a centre and 1 point on a share nine times in ten, but another choice of orbitals often changes a share by 10 to 60% of itself, and typically moves a centre by 0.1 eV, or by 0.3 for an early metal's d and 0.7 for a metal's p."}, "notes": ["Our DFT code projects the states on free atoms' orbitals, made orthogonal by Löwdin's method, and our own script averages over energy, so counts and shares are approximate.", "A shell's centre is the mean energy of the middle 80% of its filled states, over all its element's atoms, and its marks are the means around their 10% and 90% points. Its count includes its share of the bonds, so a formally empty shell has one too.", "What a shell has below the lowest energy that is counted, as in the 2s bands of N, O and F, is left out, so its count can be short.", "Energies are from the Fermi level, and states are counted down to −12 eV. A shell may have gaps between its marks, so its centre is a mean and needn't be a level. Weight in a distant band can pull a mark far out, and the centre too.", "Densities of states are of both spins, and are converged to about 5%, except beside narrow peaks and in dips. Those at the Fermi level are averaged over about 0.1 eV, so beside a steep edge they take in its tail.", "The rest of the states lies in shells that aren't named, such as most elements' outer s, or in no orbital, as between the atoms. Most metals' empty p shells aren't projected on, so their neighbours' counts and shares take in part of that weight.", "The d shell of Sc is wide enough to take in part of the neighbours' states, so its weight in the filled states and at the Fermi level can be too high."], "caution": "The crystal's structure or ground state is in some doubt; see the notes after the results.", "values": {"filled_shells": {"Sc 3d": {"electrons_per_atom": 1.6, "centre_eV": -2.68, "lower_mark_eV": -6.2, "upper_mark_eV": -0.5}, "C 2p": {"electrons_per_atom": 3.4, "centre_eV": -1.18, "lower_mark_eV": -2.5, "upper_mark_eV": -0.4}, "N 2p": {"electrons_per_atom": 4.3, "centre_eV": -3.82, "lower_mark_eV": -5.2, "upper_mark_eV": -2.9}, "S 3p": {"electrons_per_atom": 4.8, "centre_eV": -3.97, "lower_mark_eV": -5.5, "upper_mark_eV": -2.2}}, "states_at_the_fermi_level_per_eV_per_atom": 0.27, "mean_states_per_eV_per_atom_in_ranges_from_the_fermi_level": {"−1.5 to 0 eV": 0.48, "−0.3 to 0 eV": 0.26, "0 to 0.3 eV": 0.22, "0 to 1.5 eV": 0.22}, "shares_at_the_fermi_level_percent": {"Sc 3d": 50, "C 2p": 43, "S 3p": 3, "N 2p": 1, "the rest": 2}, "states_at_the_fermi_level_per_eV_per_atom_of_its_element": {"Sc 3d": 0.27, "C 2p": 0.69, "N 2p": 0.022, "S 3p": 0.05}}, "structure": {"cell": {"a": 3.346, "c": 17.237}, "sites": [["Sc", "1a", 0, 0, 0], ["Sc", "1b", 0, 0, 0.5], ["Sc", "2d", "1/3", "2/3", 0.1437], ["Sc", "2d", "1/3", "2/3", 0.3513], ["C", "2d", "1/3", "2/3", 0.5825], ["N", "2d", "1/3", "2/3", 0.9244], ["S", "2c", 0, 0, 0.2417]], "relaxed_in": "r²SCAN", "starting_structure": "a calculated one from the Open Quantum Materials Database"}, "ground_state": {"method": "r²SCAN", "program": "our DFT code", "energy_above_hull_meV_per_atom": 120, "magnetic_order": "ferromagnetic", "kind_of_order_is_decided_in_this_method": false}, "notes_on_the_results": {"notes": ["Within 1.5 eV of the Fermi level the density of states, per eV and atom and averaged over about 0.1 eV, is highest (1.04) at −0.70 eV. It stays above half of that from −0.93 to −0.48 eV. Within 1.5 eV of the Fermi level it is lowest (0.10) at +0.50 eV.", "The remaining notes are on the crystal's structure and ground state.", "The magnetic order is undecided, since no order with opposed spins was tried. DFT often gives a metal weak moments that the real one lacks, so this one's may not be real."]}, "run_times": {"this_property": ["Our DFT code, r²SCAN single point with density of states, 2 runs (12 atoms, 2,116-point k-mesh for the density of states, spin-polarised): 35 s (432 k-points) and 69 s (1,296 k-points) on 16 vCPUs (AMD EPYC)."]}}